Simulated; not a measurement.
{"material": "amorphous Si₆₈Ge₃₂ oxide", "family": "silicate glasses and oxynitrides", "design": {"base": "Si", "second": "Ge", "second_percent": 32, "third": null, "third_percent": 0, "fourth": null, "fourth_percent": 0, "nitrogen": 0}, "nominal_atomic_percent": {"Ge": 10.67, "O": 66.67, "Si": 22.67}, "method": "One cell of this glass, which learned potentials quenched from the melt and DFT then relaxed. One cell's values scatter about the glass's. Springs kept the hot anions from pairing. So fast a quench leaves more disorder than a real glass has, and the composition may really crystallise or unmix. VASP then calculated the cells in r²SCAN+rVV10 at one k-point, without spin. A cell counts as relaxed if no force is over 0.15 eV/Å. A learned potential proposes how the ions follow a strain or a field, and directions in which it slides are pinned. That can leave one cell's modulus a fifth too high. The moduli are Voigt's averages, an upper bound. Neighbours are counted within 1.32 times the cation's usual distance to its three nearest anions, and their means are over the cations. The mean bond length averages each kind of bond's median. The formation energy is from the elements' crystals and molecules, whose runs had their own cutoff and k-meshes, with no correction. The electrons' responses are plain r²SCAN's. The spectrum is of independent electrons on a finer mesh, with the empty bands raised by HSE06's shift. Tauc's line is fitted where α is 30,000 to 200,000 per cm, and no gap is given where it ends well below the cells' lowest transitions. The index is at 633 nm, from ε∞ in a finite field, with that spectrum's dispersion.", "check_against_measurements": {"summary": "Against measurements on dense films and bulk glasses of oxides and oxynitrides, this method's mean error, and its root-mean-square error in a change, were: density 1% low and 5% (45 cases); Young's modulus 18% low and 21% (29 cases); index 1% high and 3% (34 cases); dielectric constant κ 3% low and 37% (76 cases); Tauc gap 13% low and 23% (31 cases, and 1 with no value). Over amorphous materials of all sorts, they were 1% high and 2% for 50 bond lengths, and 1% high and 13% for 53 coordination numbers. No formation energy or thermal conductivity was compared.", "properties": {"density": {"bar": "met", "least_change_taken_as_resolved": "12%"}, "Young's modulus": {"bar": "missed, with an error in a change of 21% (23% among films), against a bar of 11% and 64% for predicting no change", "least_change_taken_as_resolved": "26%"}, "refractive index": {"bar": "missed, with an error in a change of 4.1% among films, against a bar of 3.5% and 19% for predicting no change", "least_change_taken_as_resolved": "7%"}, "dielectric constant κ": {"bar": "missed, with an error in a change of 37% (45% among films), against a bar of 15% and 90% for predicting no change", "least_change_taken_as_resolved": "57%"}, "Tauc gap": {"bar": "missed, with an error in a change of 23%, against a bar of 9% and 39% for predicting no change", "least_change_taken_as_resolved": "26%"}, "mean bond length": {"bar": "missed, with an error in a change of 2.7% among films, against a bar of 2% and 22% for predicting no change", "least_change_taken_as_resolved": "4%"}, "mean coordination number": {"bar": "missed, with an error in a change of 13% (15% among films), against a bar of 10% and 69% for predicting no change", "least_change_taken_as_resolved": "17%"}}}, "atoms_in_the_cell": {"Ge": 11, "O": 68, "Si": 23}, "density_g_per_cm3": 2.611, "youngs_modulus_gpa": 52.82, "mean_coordination": 4.0, "mean_bond_length_angstrom": 1.661, "formation_energy_ev_per_atom": -2.576, "static_dielectric_constant": 4.015, "refractive_index": 1.491, "tauc_gap_ev": 6.147, "bulk_modulus_gpa": 26.472, "shear_modulus_gpa": 22.622, "electronic_dielectric_constant": 2.197, "hse06_gap_between_levels_at_gamma_ev": 6.227, "failures": [], "structure_from_the_learned_potential": {"cubic_cell_side_angstrom": 11.812, "positions_angstrom": {"Ge": [[11.167, 0.998, 11.694], [0.893, 2.56, 3.892], [6.715, 6.689, 11.15], [10.71, 3.507, 1.553], [3.012, 0.933, 7.148], [9.787, 5.82, 3.262], [7.698, 5.151, 8.662], [3.653, 3.289, 9.773], [5.179, 11.074, 3.337], [4.42, 5.588, 5.737], [9.632, 6.038, 6.394]], "O": [[2.405, 4.371, 9.33], [3.714, 4.823, 1.632], [5.986, 5.686, 0.562], [6.672, 6.271, 7.761], [10.082, 6.927, 0.521], [3.3, 11.421, 0.03], [5.377, 4.16, 5.988], [5.525, 6.906, 5.541], [5.673, 7.473, 9.991], [3.845, 11.266, 4.401], [8.38, 10.887, 6.072], [10.03, 5.241, 4.891], [2.296, 9.236, 1.047], [6.335, 0.858, 9.156], [6.702, 2.213, 6.992], [11.687, 4.717, 0.729], [6.413, 10.415, 4.385], [10.426, 11.658, 0.962], [11.607, 9.495, 0.257], [4.569, 3.02, 8.321], [3.523, 8.536, 8.831], [11.791, 8.565, 5.179], [3.866, 0.07, 8.393], [1.435, 10.384, 4.022], [4.158, 1.784, 6.116], [1.588, 6.652, 8.776], [8.78, 1.69, 8.739], [3.399, 1.786, 1.347], [1.065, 1.068, 0.259], [0.919, 7.102, 0.482], [1.887, 1.142, 3.771], [10.84, 10.998, 5.095], [6.738, 8.866, 6.625], [4.258, 3.023, 3.447], [3.054, 1.847, 10.507], [7.96, 5.897, 10.208], [5.66, 3.096, 1.255], [1.034, 8.828, 7.648], [8.289, 7.012, 5.838], [8.667, 7.075, 2.736], [4.379, 9.126, 11.372], [7.524, 7.807, 0.36], [10.993, 6.912, 7.046], [7.086, 3.582, 9.144], [0.337, 2.615, 5.545], [10.936, 0.731, 9.985], [1.774, 3.953, 3.332], [2.035, 11.706, 6.17], [4.578, 4.184, 10.916], [9.391, 4.377, 2.318], [11.117, 9.75, 2.823], [5.932, 11.27, 6.915], [10.299, 9.421, 7.149], [1.86, 2.087, 7.752], [4.685, 10.088, 1.979], [3.326, 5.725, 7.083], [10.277, 2.456, 0.239], [5.609, 0.824, 2.658], [0.962, 4.524, 7.2], [11.152, 2.587, 8.03], [10.408, 0.171, 7.458], [11.383, 2.44, 2.776], [3.621, 5.525, 4.206], [9.125, 4.936, 7.659], [1.466, 8.785, 10.313], [11.369, 6.391, 2.714], [5.597, 10.098, 9.276], [9.178, 9.343, 1.3]], "Si": [[2.672, 1.093, 0.075], [9.946, 10.839, 6.444], [10.592, 10.102, 1.346], [10.332, 1.306, 8.589], [5.451, 11.478, 8.45], [2.092, 5.312, 8.06], [6.856, 10.346, 5.965], [7.246, 2.073, 8.528], [11.487, 6.29, 1.083], [1.142, 8.65, 0.071], [3.68, 10.003, 0.702], [1.922, 8.22, 8.878], [3.336, 4.339, 3.149], [0.62, 2.938, 7.108], [8.863, 7.759, 1.243], [5.194, 2.808, 6.828], [4.97, 4.446, 0.641], [4.777, 8.816, 9.848], [6.814, 7.259, 6.466], [11.735, 9.915, 4.277], [4.756, 2.116, 2.191], [2.295, 11.611, 4.571], [11.522, 8.421, 6.782]]}}, "structure_relaxed_by_dft": {"cubic_cell_side_angstrom": 11.722, "positions_angstrom": {"Ge": [[11.116, 0.977, 11.575], [0.845, 2.513, 3.849], [6.69, 6.626, 11.087], [10.638, 3.521, 1.462], [2.962, 0.919, 7.126], [9.725, 5.793, 3.221], [7.682, 5.072, 8.631], [3.641, 3.323, 9.712], [5.142, 10.962, 3.343], [4.367, 5.575, 5.717], [9.579, 5.936, 6.343]], "O": [[2.347, 4.36, 9.293], [3.693, 4.783, 1.623], [6.015, 5.636, 0.63], [6.646, 6.174, 7.717], [9.983, 6.956, 0.526], [3.437, 11.34, 11.668], [5.333, 4.145, 5.932], [5.475, 6.895, 5.534], [5.634, 7.354, 9.902], [3.825, 11.219, 4.412], [8.318, 10.856, 6.051], [9.998, 5.166, 4.831], [2.158, 9.348, 1.002], [6.242, 0.847, 9.144], [6.66, 2.189, 6.954], [11.622, 4.75, 0.668], [6.357, 10.278, 4.397], [10.322, 11.653, 1.006], [11.393, 9.511, 0.107], [4.549, 3.034, 8.267], [3.513, 8.445, 8.734], [11.634, 8.388, 5.072], [3.787, 0.04, 8.379], [1.478, 10.185, 4.044], [4.109, 1.765, 6.087], [1.517, 6.639, 8.753], [8.706, 1.543, 8.667], [3.365, 1.718, 1.393], [1.102, 0.95, 0.239], [0.892, 7.16, 0.409], [1.782, 1.056, 3.73], [10.746, 10.845, 4.959], [6.755, 8.792, 6.663], [4.245, 3.002, 3.447], [3.064, 1.883, 10.456], [7.961, 5.845, 10.165], [5.623, 3.038, 1.228], [1.064, 8.759, 7.482], [8.243, 6.92, 5.778], [8.587, 7.061, 2.75], [4.276, 8.914, 11.332], [7.441, 7.816, 0.351], [10.905, 6.829, 7.04], [7.081, 3.51, 9.142], [0.296, 2.586, 5.505], [10.892, 0.638, 9.877], [1.747, 3.896, 3.299], [1.974, 11.601, 6.157], [4.588, 4.245, 10.818], [9.309, 4.381, 2.229], [11.147, 9.608, 2.685], [5.861, 11.162, 6.917], [10.228, 9.343, 7.064], [1.834, 2.103, 7.715], [4.602, 9.976, 2.001], [3.283, 5.718, 7.072], [10.274, 2.488, 0.108], [5.603, 0.791, 2.667], [0.919, 4.52, 7.141], [11.038, 2.596, 8.008], [10.434, 0.191, 7.313], [11.272, 2.433, 2.694], [3.552, 5.504, 4.193], [9.085, 4.82, 7.601], [1.437, 8.864, 10.154], [11.306, 6.378, 2.679], [5.542, 10.006, 9.305], [9.042, 9.357, 1.356]], "Si": [[2.71, 1.055, 0.069], [9.898, 10.76, 6.346], [10.473, 10.078, 1.304], [10.275, 1.257, 8.504], [5.373, 11.367, 8.453], [2.03, 5.304, 8.027], [6.814, 10.261, 5.973], [7.192, 2.013, 8.493], [11.406, 6.316, 1.042], [1.061, 8.713, 11.711], [3.642, 9.92, 0.69], [1.903, 8.199, 8.765], [3.304, 4.305, 3.137], [0.583, 2.933, 7.064], [8.76, 7.764, 1.264], [5.159, 2.794, 6.775], [4.965, 4.419, 0.652], [4.729, 8.692, 9.801], [6.786, 7.192, 6.446], [11.664, 9.746, 4.18], [4.738, 2.075, 2.2], [2.256, 11.477, 4.563], [11.428, 8.319, 6.69]]}}, "run_times": ["melt and quench on the learned potential PET-MAD-S 1.6 (with VASP's single points, to correct its pressure), 5 runs (102 atoms): 5,595 to 11,861 s each on 4 vCPUs (AMD EPYC).", "r²SCAN+rVV10 relaxation in VASP, 6 runs (99 to 102 atoms): 552 to 1,720 s each on 16 vCPUs (AMD EPYC, Intel Xeon).", "r²SCAN response to a field in VASP, 4 runs (99 to 102 atoms): 1,088 to 2,840 s each on 16 vCPUs (AMD EPYC, Intel Xeon).", "r²SCAN response to a field in VASP (again, by damped steps, as the Born charges had missed their sum rule), 3 runs (99 to 102 atoms): 1,404 to 6,089 s each on 16 vCPUs (AMD EPYC, Intel Xeon).", "r²SCAN+rVV10 force constants in VASP, 4 runs (99 to 102 atoms): 1,093 to 2,295 s each on 16 vCPUs (AMD EPYC, Intel Xeon).", "r²SCAN+rVV10 elastic constants in VASP, 6 runs (99 to 102 atoms): 1,538 to 4,290 s each on 16 vCPUs (AMD EPYC, Intel Xeon).", "HSE06 levels in VASP, 4 runs (99 to 102 atoms): 251 to 261 s each on 16 vCPUs (AMD EPYC).", "r²SCAN optical spectrum in VASP, 4 runs (99 to 102 atoms): 524 to 678 s each on 16 vCPUs (AMD EPYC, Intel Xeon).", "melt and quench on the learned potential PET-MAD-S 1.6 (99 atoms): 3,506 s on 4 vCPUs (Intel Xeon)."]}